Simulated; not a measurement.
{"formula": "Ni12Sn3Bi", "space_group": "P4/mmm", "property": "Mössbauer parameters", "of": {"nucleus": "119Sn"}, "method": {"name": "r²SCAN", "program": "dft", "known_error": "In our tests its isomer shifts missed 27 measured ones by 0.12 mm/s on average, and its splittings were typically a quarter off, and too large for tin(II)."}, "notes": ["The parameters are for atoms at rest. Velocities are for the γ ray of 23.87 keV. The splitting has the sign of eQVzz, for the excited level's tabulated quadrupole moment Q of −132 mb (Stone, IAEA, INDC(NDS)-0833, 2021). A site's number counts its element's sites in the structure's order.", "The isomer shift is against CaSnO₃ or SnO₂, from the density at the nucleus by a straight line that is fitted to the measured shifts of 27 sites. How well it ranks similar crystals hasn't been tested.", "Spin–orbit coupling is left out, which can move the gradients at and beside Sn and Bi. In our tests it moved some heavy elements' by next to nothing, and Bi's in Bi₂Se₃ by over half."], "values": {"sites": {"Sn1": {"isomer_shift_mm_per_s": 1.4, "quadrupole_splitting_mm_per_s": 0.0, "Vzz_1e21_V_per_m2": 0.022, "asymmetry": 0, "Vzz_axis": "along c"}, "Sn2": {"isomer_shift_mm_per_s": 1.39, "quadrupole_splitting_mm_per_s": 0.05, "Vzz_1e21_V_per_m2": -0.63, "asymmetry": 0, "Vzz_axis": "along c"}}, "mean_isomer_shift_mm_per_s": 1.39}, "structure": {"cell": {"a": 3.713, "c": 14.838}, "sites": [["Ni", "1a", 0, 0, 0], ["Ni", "1b", 0, 0, 0.5], ["Ni", "2g", 0, 0, 0.2482], ["Ni", "4i", 0, 0.5, 0.1235], ["Ni", "4i", 0, 0.5, 0.3699], ["Sn", "1c", 0.5, 0.5, 0], ["Sn", "2h", 0.5, 0.5, 0.2457], ["Bi", "1d", 0.5, 0.5, 0.5]], "relaxed_in": "r²SCAN", "starting_structure": "a guess, made by putting other elements into a known structure and scaling its cell"}, "ground_state": {"method": "r²SCAN", "program": "dft", "energy_above_hull_meV_per_atom": 57, "magnetic_order": "none"}, "notes_on_the_results": {"notes": ["By Löwdin's projections, Sn1's valence shell holds 1.47 s and 3.03 p electrons, of which the p orbital along the axis of Vzz holds 1.01 electrons, and the two across it 1.01 each on average; Sn2's valence shell holds 1.47 s and 3.04 p electrons, of which the p orbital along the axis of Vzz holds 1.02 electrons, and the two across it 1.01 each on average. These counts move charge from anions to cations, so they compare only between sites with like neighbours, and to about 0.03 electron. In our tests an imbalance of under 0.2 electron followed the gradient poorly. In a few test crystals an s electron was worth about +3.6 mm/s of shift, and a p electron −0.4."]}, "run_times": {"this_property": ["r²SCAN single point with electric field gradients (16 atoms, 864 k-points): 56 s on 16 vCPUs (Intel Xeon).", "r²SCAN single point with electric field gradients (16 atoms, 484 k-points): 87 s on 4 vCPUs (Intel Xeon).", "r²SCAN single point (16 atoms, 972 k-points): 50 s on 16 vCPUs (Intel Xeon).", "Together these used 34 vCPU-minutes."]}}